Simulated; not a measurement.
{"formula": "SrMgInGe2", "space_group": "I-4m2", "property": "electric field gradients and quadrupole couplings", "method": {"name": "r²SCAN", "program": "dft", "known_error": "In our tests on 74 crystals, 83 quadrupole couplings of various elements lay typically 10% from the measured ones, and within 25% four times in five, though small ones can be far off."}, "notes": ["The gradients are for atoms at rest. Vzz is the tensor's principal value of largest size. A coupling is the size of eQVzz/h, for the isotope's tabulated quadrupole moment Q (Stone, IAEA, INDC(NDS)-0833, 2021).", "Spin–orbit coupling is left out, which can move the gradients at and beside In. In our tests it moved some heavy elements' by next to nothing, and Bi's in Bi₂Se₃ by over half."], "caution": "Some of these results are doubtful; see the notes after them.", "values": {"sites": {"Sr": {"Vzz_1e21_V_per_m2": 2.68, "asymmetry": 0.0, "isotope": "87Sr", "quadrupole_coupling_size_MHz": 19.7, "highest_NQR_line_MHz": 3.29}, "Mg": {"Vzz_1e21_V_per_m2": -0.22, "asymmetry": 0.0, "isotope": "25Mg", "quadrupole_coupling_size_MHz": 1.05, "highest_NQR_line_MHz": 0.315}, "In": {"Vzz_1e21_V_per_m2": 3.48, "asymmetry": 0.0, "Vzz_axis": "along c", "isotope": "115In", "quadrupole_coupling_size_MHz": 64.9, "highest_NQR_line_MHz": 10.8}, "Ge": {"Vzz_1e21_V_per_m2": -12.1, "asymmetry": 0.63, "isotope": "73Ge", "quadrupole_coupling_size_MHz": 57.5, "highest_NQR_line_MHz": 9.26}}}, "structure": {"cell": {"a": 4.435, "c": 12.303}, "sites": [["Sr", "2a", 0, 0, 0], ["Mg", "2c", 0, 0.5, 0.25], ["In", "2d", 0, 0.5, 0.75], ["Ge", "4e", 0, 0, 0.3909]], "relaxed_in": "r²SCAN", "starting_structure": "a calculated one from the Alexandria database"}, "ground_state": {"method": "r²SCAN", "program": "dft", "energy_above_hull_meV_per_atom": 31, "magnetic_order": "none"}, "notes_on_the_results": {"notes": ["By Löwdin's projections, In's p orbital along the axis of Vzz holds 0.68 electrons, and the two across it 0.80 each on average. These counts move charge from anions to cations, so they compare only between sites with like neighbours, and to about 0.03 electron. In our tests an imbalance of under 0.2 electron followed the gradient poorly.", "At Sr, Mg and Ge, a coarser mesh of k-points may change the gradient by up to a quarter, or by 0.04 × 10²¹ V/m² where it is small."]}, "run_times": {"this_property": ["r²SCAN single point with electric field gradients (5 atoms, 4,000 k-points): 14 s on 16 vCPUs (AMD EPYC).", "r²SCAN single point with electric field gradients (5 atoms, 1,600 k-points): 15 s on 4 vCPUs (AMD EPYC).", "r²SCAN single point (5 atoms, 800 k-points): 17 s on 4 vCPUs (AMD EPYC).", "Together these used 5.9 vCPU-minutes."]}}